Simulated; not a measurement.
{"formula": "Ga2GeBr8", "space_group": "C2/m", "property": "refractive index and optical absorption", "method": {"name": "r²SCAN+rVV10 by independent particles, moved to HSE06's gap, without excitons, local fields, phonons or spin–orbit coupling", "program": "dft", "known_error": "In our tests on 54 crystals with direct gaps over 1.2 eV, it missed the refractive index measured below the gap by 3% on average, while Abbe numbers were about a quarter too high, and absorption near the edge was often only half the measured."}, "notes": ["Local fields would lower the index and the absorption most for light polarised perpendicular to its chains.", "The onsets share the error of HSE06's gap. In our tests on 31 oxides and halides of Zn, Cd, Ga, In, Ge, Sn or Sb, HSE06's gap was nearly always narrower than the measured one, by 0.55 eV on average.", "Coordinates of k are in the reciprocal axes of the conventional cell.", "The remaining notes are on the crystal's structure and ground state.", "The gap of a halide in r²SCAN+rVV10 is typically 25 to 35% too narrow, by our tests."], "structure": {"cell": {"a": 13.557, "b": 8.05, "c": 6.405, "beta": 93.86}, "sites": [["Ga", "4i", 0.1803, 0, 0.6264], ["Ge", "2a", 0, 0, 0], ["Br", "4i", 0.1777, 0, 0.2581], ["Br", "4i", 0.3423, 0, 0.7517], ["Br", "8j", 0.0905, 0.2304, 0.7455]], "relaxed_in": "r²SCAN+rVV10", "starting_structure": "a calculated one, made by putting other elements into a structure from the Materials Project or the Crystallography Open Database and relaxing it with the learned potential PET-OMat"}, "values": {"refractive_index_at_long_wavelengths": 2.0, "electronic_permittivity": 4.01, "refractive_index_at_589_nm": 2.08, "refractive_index_at_589_nm_by_polarisation": {"along b": 2.0, "nearly perpendicular to the ab plane": 2.1, "at 4° from a": 2.12}, "birefringence_at_long_wavelengths": 0.1, "birefringence_at_589_nm": 0.118, "abbe_number": 18, "onset_of_direct_absorption_at_1_per_μm_eV": 3.92, "onset_above_band_gap_eV": 0.33, "onset_of_direct_absorption_at_10_per_μm_eV": 4.06, "direct_absorption_at_589_nm_per_μm": 0, "efficiency_of_an_ideal_solar_cell_0.5_μm_thick_by_direct_absorption_percent": 0.1}, "ground_state": {"method": "r²SCAN+rVV10", "program": "dft", "energy_above_hull_meV_per_atom": 12, "magnetic_order": "none"}, "notes_on_the_results": {"notes": ["Every transition is moved up by 0.68 eV, which makes the least direct gap 3.89 eV, as in HSE06. The band gap in HSE06 is 3.59 eV, and without phonons nothing is absorbed between the two.", "The transition across r²SCAN+rVV10's least direct gap, at a point near k = (0.01, 0, −0.18), is weak: its Kane energy 2|p|²/m is 0.44 eV, as a mean over polarisations. The first transition at that point whose mean Kane energy is 1 eV or more lies 0.93 eV higher.", "Some polarisation reaches 1 per μm at 3.89 eV, and at 4.10 eV all of them do, a spread of 0.20 eV. The first polarisation lies at 32° from c and the last along b, 90° apart.", "Up to 11 eV, the mean ε₂, smoothed by 0.1 eV, has 5 peaks, of which the lowest in energy and the most prominent are 4.9 at 5.0 eV, 4.8 at 6.0 eV, 4.2 at 7.6 eV and 4.4 at 10.2 eV.", "The remaining notes are on the crystal's structure and ground state.", "The crystal lies 12 meV per atom above another structure of this formula, one from Alexandria in space group C2/c."]}, "run_times": {"this_property": ["HSE06 single point with band energies (11 atoms, 36 k-points, bands at 6 k-points): 17 s on 16 vCPUs (Intel Xeon).", "r²SCAN+rVV10 single point with independent-particle optics (11 atoms, 48 k-points, 12-point k-mesh for the optics, 109 bands, k·p interpolation between the k-points): 72 s on 4 vCPUs (Intel Xeon).", "r²SCAN+rVV10 single point with independent-particle optics (11 atoms, 48 k-points, 1 k-point for the optics, 26 empty bands): 54 s on 4 vCPUs (Intel Xeon).", "Together these used 13 vCPU-minutes."]}}